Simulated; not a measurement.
{"formula": "CaRh2GaGe", "space_group": "I4mm", "property": "Bader charges", "method": {"name": "r²SCAN, with Bader's analysis of the density", "program": "our DFT code", "known_error": "In our tests on over 100 crystals, our DFT code's and VASP's mean charges of an element differed by 0.01 e in the median, and by about 0.3 e at most, in perchlorates, where our DFT code's match a calculation with all the electrons."}, "notes": ["A Bader charge is not an oxidation state: in a salt it's usually smaller, and in an alloy it also counts how the atoms share the space.", "Our own script averages the atoms' charges, and gives any maximum of the density on a bond between two like atoms of a non-metal or metalloid to those atoms.", "Electrons between the atoms, as in an electride, count as an atom's unless the density has a maximum there."], "values": {"mean_charges_e": {"Ca": 1.44, "Rh": -0.72, "Ga": 0.12, "Ge": -0.11}, "mean_basin_volumes_Å3": {"Ca": 13.7, "Rh": 20.5, "Ga": 16.7, "Ge": 18.6}}, "structure": {"cell": {"a": 4.192, "c": 10.239}, "sites": [["Ca", "2a", 0, 0, 0], ["Rh", "4b", 0, 0.5, 0.2467], ["Ga", "2a", 0, 0, 0.3718], ["Ge", "2a", 0, 0, 0.6286]], "relaxed_in": "r²SCAN", "starting_structure": "a calculated one from the Open Quantum Materials Database"}, "ground_state": {"method": "r²SCAN", "program": "our DFT code", "energy_above_hull_meV_per_atom": 0, "magnetic_order": "none"}, "run_times": {"this_property": ["Our DFT code, r²SCAN single point with Bader charges (5 atoms, 972 k-points): 18 s on 4 vCPUs (AMD EPYC)."]}}